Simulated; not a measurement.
{"formula": "Ca7SBr12", "space_group": "R-3", "property": "Bader charges", "method": {"name": "r²SCAN+rVV10, with Bader's analysis of the density", "program": "our DFT code", "known_error": "In our tests on over 100 crystals, our DFT code's and VASP's mean charges of an element differed by 0.01 e in the median, and by about 0.3 e at most, in perchlorates, where our DFT code's match a calculation with all the electrons."}, "notes": ["A Bader charge is not an oxidation state: in a salt it's usually smaller, and in an alloy it also counts how the atoms share the space.", "Our own script averages the atoms' charges, and gives any maximum of the density on a bond between two like atoms of a non-metal or metalloid to those atoms.", "The remaining notes are on the crystal's structure and ground state.", "The gap of a halide in r²SCAN+rVV10 is typically 25 to 35% too narrow, by our tests."], "structure": {"cell": {"a": 14.726, "c": 10.184}, "sites": [["Ca", "3a", 0, 0, 0], ["Ca", "18f", 0.0454, 0.179, 0.3355], ["S", "3b", 0, 0, 0.5], ["Br", "18f", 0.0267, 0.5867, 0.1608], ["Br", "18f", 0.046, 0.1742, 0.8296]], "relaxed_in": "r²SCAN+rVV10", "starting_structure": "a calculated one from the Alexandria database"}, "values": {"mean_charges_e": {"Ca": 1.55, "S": -1.53, "Br": -0.78}, "mean_basin_volumes_Å3": {"Ca": 13.6, "S": 34.6, "Br": 41.5}}, "ground_state": {"method": "r²SCAN+rVV10", "program": "our DFT code", "energy_above_hull_meV_per_atom": 24, "magnetic_order": "none"}, "run_times": {"this_property": ["Our DFT code, r²SCAN+rVV10 single point with Bader charges (20 atoms, 4×4×4 k-mesh): 18 s on 16 vCPUs (Intel Xeon)."]}}